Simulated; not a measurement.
{"formula": "SiC", "space_group": "P6_3mc", "property": "point defect", "of": {"defect": "C on Si's site", "site": ["Si", "2b", "1/3", "2/3", 0.3751]}, "method": {"name": "HSE06 supercell at one k-point, with the atoms relaxed from where r²SCAN left them after a search in PBEsol, and corrected for its size, with r²SCAN's changes of energy in a larger supercell of 304 atoms", "program": "VASP 6.6.1, with our DFT code for the band gap and the permittivities, and pydefect 0.10.1 for the correction", "known_error": "This sort of defect wasn't checked systematically, but donors' levels deeper than 0.1 eV were 0.3 eV from measured ones on average, and anion vacancies' 0.5 eV; those tests had no larger supercell and no relaxation in the hybrid."}, "notes": ["An electron that might trap itself beside it wasn't sought. Only the nearest neighbours are listed, so longer bonds may be left out. An element's sites are numbered in the order in which the structure lists them.", "The remaining notes are on the crystal's structure and ground state.", "The gap in r²SCAN is typically 20 to 30% too narrow, by our tests."], "caution": "Some of these results are doubtful; see the notes after them.", "structure": {"cell": {"a": 3.079, "c": 20.137}, "sites": [["Si", "2a", 0, 0, 0], ["Si", "2b", "1/3", "2/3", 0.1249], ["Si", "2b", "1/3", "2/3", 0.3751], ["Si", "2b", "1/3", "2/3", 0.75], ["C", "2a", 0, 0, 0.0938], ["C", "2b", "1/3", "2/3", 0.2186], ["C", "2b", "1/3", "2/3", 0.4688], ["C", "2b", "1/3", "2/3", 0.844]], "relaxed_in": "r²SCAN", "starting_structure": "a measured one from the Crystallography Open Database"}, "values": {"host_band_gap_eV": 2.66, "stable_charges": [0], "further_charges_may_be_stable": true, "transition_levels": []}, "ground_state": {"method": "r²SCAN", "program": "our DFT code", "energy_above_hull_meV_per_atom": 0, "magnetic_order": "none"}, "notes_on_the_results": {"notes": ["Charges from +2 to −2 were calculated, in a supercell of 144 atoms whose images lie 9.2 Å apart. There, at one mean-value k-point, away from Γ, VASP relaxed 50 defect structures with PBEsol, and then, with r²SCAN, the best at each charge that the defect held. A relaxation stops, often at its first step in the second functional, once it is predicted to gain under 4 meV more in the first or 8 meV in the second, and that gain is counted. One that runs out of steps may have up to 50 meV left. The size correction (after Kumagai and Oba) uses a static permittivity of 9.8 to 10.1 by axis. Each of three sites of Si had its own search through the charges. The numbers here are for the site Si3, on which the defect costs least in r²SCAN, to within 0.1 eV, in mid-gap. Of the four sites that Si has, only three were calculated.", "VASP then relaxed the perfect cell and three of the defect's structures in HSE06, on the same lattice. The perfect cell's atoms hardly moved. The valence-band top is the perfect cell's highest level, moved by r²SCAN's step from its k-point to the true top, and the gap of 2.7 eV is HSE06's by our DFT code.", "With r²SCAN, VASP also relaxed the states that are stable or nearly so in a larger supercell, of 304 atoms whose images lie 13.4 Å apart, and corrected them likewise. That changed their energies by −0.11 eV at +1 and −0.11 eV at 0. HSE06 wasn't run in that cell, and its energies at those charges are given the same changes.", "The defect is neutral at every Fermi level, with no level found in the gap. No positive state was found to be stable in the gap (though the crossing (+1/0) lies only 0.10 eV inside the valence band). No negative state was found to be stable in the gap.", "Counting from the valence-band top, the study from r²SCAN's energies, in the same gap, has no level in the gap.", "At a charge of 0, it has 4 C at 1.67 Å, where Si had 4 C at 1.89 Å.", "At a charge of +2 the run of a structure that isn't among the stable ones in r²SCAN didn't finish soundly, and is left out.", "The defect's own relaxation in HSE06 gained 0.02 eV at +1 and 0.00 eV at 0.", "The levels on the other sites are only for information, and are from r²SCAN's energies in the first supercell, counted from HSE06's valence-band top. On Si2 it costs 0.01 eV more in mid-gap, and has no level in the gap. On Si4 it costs 0.04 eV more in mid-gap, and has no level in the gap.", "HSE06 often makes so wide a gap too narrow, by a few tenths of an eV or, in the widest, by over 2 eV, so levels may lie further from one edge or both than is given, and one just inside the true gap may be missed.", "The remaining notes are on the crystal's structure and ground state.", "One structure of this formula that might lie lower, SiC (a second form in space group R3m, with 98 atoms in its primitive cell), went uncalculated, so the energy above the hull may be too low."]}, "run_times": {"this_property": ["Our DFT code, r²SCAN single point (16 atoms, 128 k-points): 8 s on 4 vCPUs (AMD EPYC).", "Our DFT code, HSE06 single point (16 atoms, 128 k-points): 29 s on 16 vCPUs (AMD EPYC).", "Our DFT code, r²SCAN single point with band energies (16 atoms, 200 k-points, bands at 4 k-points): 8 s on 4 vCPUs (AMD EPYC).", "Our DFT code, r²SCAN DFPT Γ-point phonons, permittivity and Born charges with their ground state (16 atoms, 128 k-points, further k-points of its own for the field's response): 30 s on 16 vCPUs (AMD EPYC).", "pydefect, finite-size charge corrections, 61 runs: 2 to 5 s each on 4 vCPUs, summing to 2.8 min.", "Its runs, timed or not, include those on the perfect crystal, and the semilocal search for the defect's structures."]}}